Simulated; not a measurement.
{"property": "binding of a point defect to a dislocation", "host": "SiC", "host_structure": "zinc-blende", "dislocation": "90° Shockley partial", "burgers_vector": "1/6⟨112⟩, 1.78 Å long", "line": "⟨110⟩", "glide_plane": "{111}", "core": "Si core", "form": "glide set, with the double-period reconstruction", "defect": "O in place of C", "series": ["Substitutes for C, and its vacancy, at the 90° Shockley partial (Si core; double period) in 3C-SiC, by defect", "O in place of C at the dislocations of 3C-SiC, by dislocation"], "definition": "The defect's energy in the perfect crystal less that at its best place found at the core, each over the same cell without it, so that a positive value means attraction. The defect is defined by the atoms added and removed, and may take any shape. The main value has the Fermi level at the middle of each method's own gap, and on each side the charge that HSE06 makes stable there, among those found. The cores' own bands keep their filling.", "cell": "A periodic cell of 576 atoms, 12.3 Å long along the line, has two straight dislocations of opposite sign, joined by a ribbon of intrinsic stacking fault. Each lies 15 Å from the nearest other, and the cell was strained to cancel its mean stress, except along the line. The two cores are chemically unlike. One dislocation takes the defect.", "method": "Plane-wave PAW DFT in our DFT code, at 0 K, with no vibrations or spin–orbit coupling. Every run has a cutoff of 330 eV (the middle of its fade, and below the program's default for many elements) and Gaussian smearing of 0.01 eV. r²SCAN relaxed the structures, at its own lattice. The values in HSE06 and a dielectric-dependent r²SCAN hybrid (15.3% exact exchange, which is 1/ε∞ in r²SCAN) are single points on those. Each supercell's energy follows our DFT code's search for lower electronic states, magnetic ones included. The reference is a perfect supercell of 576 atoms with the same length along the line. Forces are under 0.02 eV/Å, at the k-point (¼, ¼, ¼). Charged cells have Kumagai and Oba's correction, with r²SCAN's static permittivity (a mean of 9.8), and the two cells are aligned by the potential at the atoms farthest from the cores. A charge counts only where our own test finds its carriers bound to the defect, and not spread through the cell or along a core. A carrier that only a hybrid's own relaxation would trap is missed.", "search": "At the core the learned potential PET-MAD made 66 relaxations, from unlike sites and from random leaps. At each charge of the main search another learned potential relaxed 46 starts. DFT relaxed 23 structures: the lowest of those and some sites picked for their strain or bonding, and at other charges its own lowest and some with a bond opened. The perfect crystal was searched likewise, with 9 in DFT.", "known_errors": "This kind of calculation missed its small check against measurements. In Si, r²SCAN binds neutral O 44% and neutral B 90% more strongly than measured, and neutral Au 53% more weakly, though measurements average over sites. A weaker check of sites, mostly against images of nitride alloys, passed with 9 of 10: in eight cases in GaN, AlN and diamond (four from one experiment) r²SCAN puts the solute on the observed side of the core, as its size alone would, and in GaN it picks the dislocation that gathers more Al, but not the one that gathers more Mg. Binding energies in other hosts, and the charge levels, are unchecked. In 15 repeats, a cell with 1.8 times the atoms changed r²SCAN's binding by 0.025 eV (3%) on average, and by up to 0.08 eV (20%) for a charged dopant in GaAs. In 5, a longer line changed it by 0.016 eV (1%) on average. In 29 random cases, two searches from different seeds, one twice as wide and neither with exchanges of atoms, gave main values within 0.05 eV in 25. For a vacancy and an interstitial in SiC they differed by 0.6 and 0.7 eV (19 and 66%). In 6 cases the energy at some charge differed by over 0.1 eV, so the other charges and the levels are less sure. On 67 bindings in 14 semiconductors, r²SCAN in VASP differed by 0.024 eV (2%) on average, and at most by 0.18 eV (43%), for Cu in InP. That leaves out five in which VASP ended in another spin state, and those in which it gave no value. In 58 tests of r²SCAN, PBEsol and RPBE on small cells, these settings gave forces within 0.5% of those at 600 eV with the default cores.", "charge": {"at_the_core": 2, "in_the_perfect_crystal": 2}, "binding_energy_eV": {"r²SCAN": 0.78, "HSE06": 0.76, "dielectric-dependent r²SCAN hybrid": 0.81}, "agreement": "All find attraction. They span 0.05 eV, or 6% of their mean size.", "by_charge": {"+3": {"r²SCAN at the core": "3 Si at 1.79–1.89 Å, 1.0 μB, but not stable while the clean core is neutral, so the core itself may hold these carriers", "r²SCAN in the perfect crystal": "not calculated"}, "+2": {"r²SCAN at the core": "3 Si at 1.79–1.89 Å, 0.0 μB", "r²SCAN in the perfect crystal": "4 Si at 2.00–2.01 Å, 0.0 μB", "binding_eV": {"r²SCAN": 0.78, "HSE06": 0.76}}, "+1": {"r²SCAN at the core": "3 Si at 1.74–1.84 Å, 1.0 μB", "r²SCAN in the perfect crystal": "4 Si at 2.00–2.02 Å, 1.0 μB", "binding_eV": {"r²SCAN": 1.06, "HSE06": 1.07}}, "0": {"r²SCAN at the core": "2 Si at 1.66–1.68 Å, 0.0 μB", "r²SCAN in the perfect crystal": "4 Si at 2.01–2.03 Å, 0.0 μB", "binding_eV": {"r²SCAN": 1.52, "HSE06": 1.66}}, "−2": {"r²SCAN at the core": "leaves electrons in a band", "r²SCAN in the perfect crystal": "leaves electrons in a band"}}, "charge_levels": {"about": "Transitions between the charges that count, in eV above the perfect crystal's valence edge, so with no shallow, hydrogen-like ones. HSE06 has only the charges that r²SCAN makes stable in or near its gap, at the core or in the crystal. The core's are given only within the window in which the clean core stays neutral, as judged by the clean array's bands and by opening a bond to trap two carriers.", "r²SCAN": {"crystal's_gap": 1.72, "in_the_perfect_crystal": {"+2/+1": 1.43, "+1/0": 1.69}, "window": [0.52, 1.72], "at_the_core": {"+2/+1": 1.15, "+1/0": 1.24}, "binding_eV_with_the_Fermi_level_at_the_window's_ends": [0.78, 1.52]}, "HSE06": {"crystal's_gap": 2.23, "in_the_perfect_crystal": {"+2/+1": 1.88, "+1/0": 2.18}, "window": [0.64, 2.23], "at_the_core": {"+2/+1": 1.58, "+1/0": 1.59}, "binding_eV_with_the_Fermi_level_at_the_window's_ends": [0.76, 1.66]}}, "by_place": {"about": "r²SCAN's binding at each unlike place that it relaxed, with the charge 0 there and in the perfect crystal.", "columns": ["x from the core's middle (Å)", "y", "the clean site's volume (% over the crystal's)", "nearest atoms", "binding (eV)"], "rows": [[-0.6, -0.5, 2.5, "2 Si at 1.66–1.68 Å", 1.52], [-1.2, 0.4, 2.5, "3 Si at 1.71–2.01 Å", 1.45], [0.6, 0.5, 0.9, "3 Si at 1.70–1.93 Å", 1.41], [3.2, 0.5, -3.5, "3 Si at 1.70–1.85 Å", 1.06], [-3.7, 0.3, -3.3, "3 Si at 1.76–1.85 Å", 0.56], [-2.7, -2.7, 11.9, "3 Si at 1.82–1.84 Å", 0.54], [2.3, 2.9, -4.4, "3 Si at 1.81–1.85 Å", 0.48], [-8.4, -7.4, 0.3, "3 Si at 1.89–1.90 Å", -0.06, "between the dislocations"]]}, "structures_in_r²SCAN": {"about": "Of the main states. Atoms are given in Å from the guest, with z along the line, and at the core y normal to {111}. The crystal's nearest neighbours are 1.89 Å apart. A Löwdin charge depends on its basis, and suits only a comparison of the two places.", "clean_core": {"period_ang": 6.16, "in_6.16_ang_of_line": {"rings_of_3_4_5_or_7_atoms": {"5": 4, "7": 8}, "atoms_without_their_four_usual_neighbours": {"Si bonded to 3 C and 1 Si": 4}}, "shortest_and_longest_bonds_ang": {"Si–C": [1.84, 2.04], "Si–Si": [2.34, 2.34]}, "least_and_greatest_bond_angle_deg": [94, 134]}, "at_the_core": {"ang_from_the_core's_middle": 3.1, "side": "level with its middle", "clean_site's_Voronoi_volume_percent_over_the_crystal's": -3.5, "clean_site's_neighbours": {"Si": 4}, "electron's_potential_energy_at_the_clean_site_over_the_far_atoms'_eV": 0.19, "nearest_atoms": "3 Si at 1.79–1.89 Å", "ang_off_its_site": 0.3, "host_atoms_that_moved_over_0.3_bonds": 0, "Lowdin_charge_e": -0.71, "moment_added_to_the_cell_muB": 0.0, "charge_correction_eV": 0.37, "atoms": ["O 0.00 0.00 0.00", "Si 1.73 0.45 -0.04", "Si -0.94 0.56 -1.49", "Si -1.00 0.42 1.55", "Si -0.65 -2.48 -0.08", "C -0.82 2.26 1.45", "C 2.40 -0.28 1.50", "C 2.40 -0.28 -1.58", "C 1.81 2.29 -0.06", "C -0.76 2.37 -1.61", "C -2.69 -0.29 1.27", "C -0.26 -0.25 -3.03", "Si -3.02 0.51 -0.43", "C -0.26 -0.25 3.08", "C 0.28 -2.76 1.48", "C 0.31 -2.79 -1.59"]}, "in_the_perfect_crystal": {"nearest_atoms": "4 Si at 2.00–2.01 Å", "ang_off_its_site": 0.0, "host_atoms_that_moved_over_0.3_bonds": 0, "Lowdin_charge_e": -0.68, "moment_added_to_the_cell_muB": 0.0, "charge_correction_eV": 0.39, "atoms": ["O 0.00 0.00 0.00", "Si -0.94 0.67 -1.63", "Si -0.94 0.67 1.64", "Si 0.00 -2.01 0.00", "Si 1.90 0.67 0.00", "C -2.65 -0.01 -1.52", "C -0.88 2.50 -1.52", "C -2.65 -0.01 1.53", "C -0.88 2.50 1.53", "C -1.77 -2.50 0.00", "C 0.01 -0.01 -3.06", "C 0.89 -2.50 -1.53", "C 1.76 2.50 0.00", "C 2.65 -0.01 -1.53", "C 0.89 -2.50 1.54", "C 2.65 -0.01 1.54", "C 0.01 -0.01 3.06"]}}, "run_times": ["r²SCAN relaxation of the host alone in the dipole's cell, with a search for lower electronic states, in our DFT code (576 atoms): 19 s on one H100.", "a search of a defect's sites and shapes, with the learned potential PET-MAD, 2 runs (576 atoms): 303 to 324 s each on 16 vCPUs (AMD EPYC, Intel Xeon).", "r²SCAN relaxation of the defect in the dipole's cell, with a search for lower electronic states, in our DFT code, 23 runs (576 atoms): 19 to 52 s each on one H100.", "relaxations with a learned potential, and not DFT, 9 runs (576 atoms): 6 to 14 s each on one shared H100.", "HSE06 single point of the defect in the dipole's cell, with a search for lower electronic states, in our DFT code, 4 runs (576 atoms): 30 to 32 s each on one H100.", "HSE06 single point of the host alone in the dipole's cell, with a search for lower electronic states, in our DFT code (576 atoms): 29 s on one H100.", "r²SCAN relaxation of carriers that the clean core traps, in the dipole's cell, with a search for lower electronic states, in our DFT code, 2 runs (576 atoms): 20 to 21 s each on one H100.", "HSE06 single point of carriers that the clean core traps, in the dipole's cell, with a search for lower electronic states, in our DFT code (576 atoms): 29 s on one H100.", "dielectric-dependent r²SCAN hybrid single point of the defect in the dipole's cell, with a search for lower electronic states, in our DFT code (576 atoms): 39 s on one H100.", "dielectric-dependent r²SCAN hybrid single point of the host alone in the dipole's cell, with a search for lower electronic states, in our DFT code (576 atoms): 43 s on one H100.", "r²SCAN relaxation of the host alone in the perfect supercell, with a search for lower electronic states, in our DFT code (576 atoms): 245 s on 16 vCPUs (AMD EPYC).", "r²SCAN relaxation of the defect in the perfect supercell, with a search for lower electronic states, in our DFT code, 9 runs (576 atoms): 18 to 31 s each on one H100.", "HSE06 single point of the defect in the perfect supercell, with a search for lower electronic states, in our DFT code, 3 runs (576 atoms): 29 to 31 s each on one H100.", "HSE06 single point of the host alone in the perfect supercell, with a search for lower electronic states, in our DFT code (576 atoms): 29 s on one H200.", "dielectric-dependent r²SCAN hybrid single point of the defect in the perfect supercell, with a search for lower electronic states, in our DFT code (576 atoms): 39 s on one H100.", "dielectric-dependent r²SCAN hybrid single point of the host alone in the perfect supercell, with a search for lower electronic states, in our DFT code (576 atoms): 36 s on one H200."]}